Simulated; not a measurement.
{"material": "amorphous Mg₀.₆Zr₀.₄O₁.₄ on monolayer MoS₂", "family": "amorphous insulators on monolayer channels", "design": {"channel": "MoS2", "host": "Mg", "guest": "Zr", "share": 0.4, "nitrogen": 0}, "what": "one periodic stack of amorphous Mg₀.₆Zr₀.₄O₁.₄ and monolayer MoS₂, with two interfaces", "formula": "Mg31Mo12Zr21H8O77S24", "method": "A stack is periodic, with one perfect trigonal prismatic sheet of 12 formula units between the two faces of a film of the insulator. The film was melted and quenched alone by the learned potential PET-MAD, with every mass set to 25 u, and four hydrogens on each face, which extra anions balance (two H₂O in an oxide). Restraints kept it within 21 Å, the anions apart, and each hydrogen on an anion near its face. That potential, with D3's dispersion, laid the sheet on the film and set the stack's height. Then r²SCAN+rVV10 relaxed its atoms for up to about eight steps at Γ, and r²SCAN at one other k-point lined up the sheet and the film's middle by the potentials at their atoms. The insulator's edges are medians over 6 cells of the glass alone, which PET-MAD quenched and r²SCAN relaxed. They are from PBE0 with 1/ε∞ of exact exchange, in one snapshot of PET-MAD's zero-point and 300 K vibrations. The sheet is cut from the 2H crystal, as r²SCAN+rVV10 relaxes that. Its edges are the free sheet's in HSE06, each moved as spin–orbit coupling moves r²SCAN's. The code is our DFT code, but for the crystal, the spin–orbit shifts and the glass's ε∞, which are VASP's.", "check_against_measurements": {"summary": "This method failed its check, against 20 barriers for holes by photoemission on MoS₂ and WS₂ of one or more layers. A change of insulator was 1.31 eV off (root mean square), where 0.5 was allowed and predicting no change gives 1.28. The values were 1.0 eV off, and the worst, one each of TiO₂ and ZnO, 2.5 eV. Three changes of channel on silica were 0.95 eV off, against 0.57. Six conduction edges by internal photoemission were from 0.4 eV too low to 1.4 eV too high. These figures are from before hydrogen was tethered to the anions in the melt. The channel's gap, which the barrier for electrons subtracts, is unchecked, as are the density, the permittivity and the bonds.", "properties": {}}, "caveats": ["The barriers rest on the dipoles of the film's faces, which the potential and the assumed amount of hydrogen set, and the standard errors leave that out. The potential feels no long-range field, and nothing keeps a film unpolarised. So a stack's barriers are for the film's middle, between faces whose own can differ by 2 eV. An insulator that is grown on a sheet may meet it quite differently, and its screening of the sheet's gap isn't included.", "A stack has a gap if r²SCAN gives it over 0.3 eV at its one k-point. The others are averaged in, and the mean is unsound if they are the majority.", "By our own rule, a cell is partly crystallised if its cations' strongest Bragg peak is over half a perfect crystal's. Glassy ones have 0.15 to 0.4 of it, and some lie between.", "The hybrid's gaps of these glasses can miss those of real films by about 2 eV either way. Silica's is 9.9 eV against a measured 8.9 (Afanas'ev and Stesmans, 2000).", "The quick quench leaves defects in some films, such as molecules of water, or silicon with under four anions."], "this_stack": {"electron_barrier_ev": 3.353, "hole_barrier_ev": 0.575, "r2scan_gap_at_one_k_point_ev": 1.557}, "mean_of_all_stacks": {"electron_barrier_ev": 2.899, "hole_barrier_ev": 1.03, "percent_with_a_gap": 100.0}, "partly_crystallised": false, "strongest_bragg_peak_of_the_cations": 0.225, "closest_pair_across_without_hydrogen": {"atoms": "S–O", "angstrom": 3.1}, "hydrogens_on_no_anion": 0, "quench_ps": 14.1, "structure_from_learned_potential": {"lattice_angstrom": [[11.0, 0.0, 0.0], [-5.5, 9.526, 0.0], [0.0, 0.0, 27.566]], "sites_fractional": [["Mo", 0.1724, 0.6656, 0.0573], ["S", 0.8374, 0.3303, 0.0013], ["S", 0.839, 0.3321, 0.1136], ["Mo", 0.3381, 0.9978, 0.0575], ["S", 0.0055, 0.6654, 0.0008], ["S", 0.0054, 0.6658, 0.1136], ["Mo", 0.1722, 0.1651, 0.0572], ["S", 0.8389, 0.8315, 0.0008], ["S", 0.8395, 0.8323, 0.1137], ["Mo", 0.3391, 0.4979, 0.0575], ["S", 0.0058, 0.1648, 0.0007], ["S", 0.0056, 0.165, 0.1136], ["Mo", 0.5042, 0.8308, 0.0573], ["S", 0.1724, 0.4981, 0.0013], ["S", 0.1719, 0.4984, 0.1136], ["Mo", 0.5052, 0.3321, 0.0572], ["S", 0.1722, 0.9986, 0.001], ["S", 0.1716, 0.9986, 0.1137], ["Mo", 0.6729, 0.6661, 0.0576], ["S", 0.3391, 0.3319, 0.0009], ["S", 0.3386, 0.3316, 0.1137], ["Mo", 0.8397, 0.9977, 0.057], ["S", 0.5056, 0.665, 0.0017], ["S", 0.5052, 0.665, 0.1137], ["Mo", 0.6713, 0.1641, 0.0574], ["S", 0.3387, 0.8323, 0.001], ["S", 0.3385, 0.8318, 0.1138], ["Mo", 0.8388, 0.4987, 0.0573], ["S", 0.5047, 0.1643, 0.0011], ["S", 0.5046, 0.1653, 0.1136], ["Mo", 0.0051, 0.832, 0.0572], ["S", 0.6728, 0.4999, 0.0013], ["S", 0.6722, 0.499, 0.1137], ["Mo", 0.0052, 0.3306, 0.0572], ["S", 0.6718, 0.9977, 0.001], ["S", 0.6724, 0.9966, 0.1128], ["O", 0.6119, 0.029, 0.6364], ["Mg", 0.9796, 0.7438, 0.4958], ["Zr", 0.3322, 0.6777, 0.6599], ["O", 0.6598, 0.3104, 0.562], ["O", 0.6312, 0.2629, 0.6718], ["O", 0.5825, 0.3682, 0.8988], ["O", 0.4934, 0.5756, 0.7914], ["Zr", 0.8422, 0.7254, 0.6128], ["Mg", 0.7871, 0.4134, 0.3137], ["Mg", 0.3061, 0.8252, 0.769], ["O", 0.7756, 0.5803, 0.7397], ["Mg", 0.4848, 0.5433, 0.6083], ["Mg", 0.3539, 0.3263, 0.6867], ["O", 0.3717, 0.3209, 0.3813], ["O", 0.3981, 0.8678, 0.4359], ["Zr", 0.4635, 0.9194, 0.3604], ["O", 0.2862, 0.9883, 0.6588], ["O", 0.1089, 0.1506, 0.5708], ["O", 0.1533, 0.5352, 0.6848], ["Zr", 0.7528, 0.4111, 0.8566], ["Mg", 0.7114, 0.4689, 0.5144], ["O", 0.7701, 0.8508, 0.5889], ["O", 0.2328, 0.1726, 0.7277], ["O", 0.6794, 0.113, 0.7307], ["Zr", 0.2497, 0.9327, 0.4293], ["Mg", 0.4989, 0.1372, 0.5335], ["Zr", 0.4816, 0.2436, 0.3288], ["Zr", 0.6052, 0.9104, 0.5788], ["O", 0.1042, 0.7448, 0.7464], ["Zr", 0.7143, 0.3658, 0.7394], ["O", 0.4074, 0.534, 0.6822], ["O", 0.1867, 0.8628, 0.497], ["Zr", 0.4036, 0.6601, 0.8305], ["O", 0.5821, 0.3705, 0.4602], ["O", 0.8608, 0.5474, 0.6216], ["O", 0.4361, 0.5498, 0.4385], ["O", 0.6666, 0.1332, 0.2099], ["Mg", 0.313, 0.266, 0.5665], ["O", 0.6552, 0.1677, 0.4891], ["Mg", 0.8141, 0.2535, 0.5452], ["O", 0.9816, 0.5261, 0.3245], ["Mg", 0.1086, 0.3335, 0.5661], ["Mg", 0.6523, 0.1231, 0.2808], ["O", 0.1695, 0.0753, 0.4243], ["O", 0.9392, 0.9123, 0.4877], ["Mg", 0.5401, 0.4873, 0.8496], ["Mg", 0.1422, 0.8442, 0.6204], ["Mg", 0.2744, 0.7762, 0.5387], ["O", 0.3358, 0.1573, 0.5151], ["Mg", 0.3714, 0.5091, 0.3594], ["O", 0.35, 0.0193, 0.7567], ["O", 0.4383, 0.3382, 0.6216], ["O", 0.9998, 0.3304, 0.5109], ["O", 0.9389, 0.3149, 0.6084], ["O", 0.8947, 0.0745, 0.6677], ["Mg", 0.0872, 0.677, 0.3671], ["Zr", 0.6487, 0.4011, 0.6229], ["O", 0.8183, 0.2417, 0.3235], ["O", 0.9814, 0.1652, 0.3821], ["Mg", 0.1204, 0.0108, 0.5264], ["O", 0.2799, 0.1826, 0.2981], ["O", 0.3724, 0.2981, 0.8345], ["O", 0.5072, 0.62, 0.8861], ["Mg", 0.4117, 0.5953, 0.5115], ["O", 0.0376, 0.9662, 0.3409], ["O", 0.4224, 0.715, 0.36], ["Zr", 0.9324, 0.7133, 0.7885], ["O", 0.2496, 0.8585, 0.3603], ["O", 0.0629, 0.7479, 0.8477], ["O", 0.1994, 0.7037, 0.6073], ["Mg", 0.787, 0.0562, 0.3593], ["O", 0.5768, 0.796, 0.5065], ["O", 0.7549, 0.5846, 0.8396], ["Zr", 0.929, 0.8896, 0.4154], ["O", 0.4639, 0.7092, 0.6027], ["O", 0.6211, 0.3108, 0.2766], ["Zr", 0.5902, 0.5952, 0.7241], ["O", 0.6781, 0.5912, 0.5557], ["O", 0.4619, 0.9456, 0.5421], ["Zr", 0.1716, 0.9733, 0.7189], ["O", 0.5212, 0.3722, 0.7296], ["O", 0.3202, 0.4445, 0.5588], ["O", 0.6303, 0.9452, 0.3116], ["Zr", 0.0775, 0.5835, 0.8559], ["O", 0.8889, 0.3856, 0.7049], ["Mg", 0.3743, 0.2373, 0.4481], ["O", 0.4152, 0.8324, 0.7085], ["O", 0.4775, 0.8464, 0.8063], ["O", 0.6608, 0.3856, 0.3705], ["Zr", 0.7974, 0.183, 0.669], ["O", 0.6835, 0.8053, 0.7277], ["Mg", 0.9202, 0.0511, 0.5964], ["O", 0.1421, 0.5512, 0.4036], ["Mg", 0.5753, 0.9583, 0.4748], ["O", 0.5732, 0.578, 0.3449], ["O", 0.4702, 0.0631, 0.3117], ["O", 0.6562, 0.5898, 0.6516], ["Mg", 0.0062, 0.5014, 0.6378], ["O", 0.6442, 0.0521, 0.4032], ["O", 0.9798, 0.9004, 0.7624], ["O", 0.9183, 0.4912, 0.7988], ["O", 0.2104, 0.5974, 0.7985], ["Mg", 0.6157, 0.7692, 0.3354], ["O", 0.0303, 0.774, 0.4163], ["Zr", 0.0059, 0.3726, 0.358], ["Mg", 0.8769, 0.9213, 0.7072], ["O", 0.9208, 0.4408, 0.8947], ["Mg", 0.7414, 0.7778, 0.5153], ["O", 0.8836, 0.3565, 0.4196], ["O", 0.6263, 0.2829, 0.8038], ["O", 0.2642, 0.6298, 0.8922], ["O", 0.2468, 0.6204, 0.4954], ["O", 0.7823, 0.0678, 0.5539], ["Zr", 0.0396, 0.4889, 0.4724], ["Mg", 0.4772, 0.039, 0.6858], ["O", 0.4403, 0.1234, 0.4045], ["Mg", 0.0584, 0.5335, 0.7433], ["O", 0.9116, 0.5451, 0.5014], ["Zr", 0.1631, 0.1845, 0.3607], ["O", 0.9872, 0.8561, 0.6641], ["O", 0.0127, 0.8204, 0.5668], ["Mg", 0.3391, 0.6682, 0.4284], ["O", 0.7642, 0.6775, 0.4501], ["Mg", 0.5974, 0.9157, 0.7478], ["Mg", 0.405, 0.2138, 0.7772], ["Zr", 0.6029, 0.5306, 0.4128], ["O", 0.7666, 0.8724, 0.3815], ["Zr", 0.6689, 0.2436, 0.4238], ["O", 0.1843, 0.375, 0.3359], ["H", 0.6385, 0.1952, 0.1953], ["H", 0.2435, 0.1151, 0.2722], ["H", 0.1007, 0.9306, 0.3342], ["H", 0.6687, 0.0747, 0.1837], ["H", 0.2738, 0.6071, 0.9253], ["H", 0.2803, 0.2867, 0.8329], ["H", 0.5098, 0.6327, 0.9207], ["H", 0.4937, 0.2824, 0.9003]]}, "structure_after_r2scan": {"lattice_angstrom": [[11.0, 0.0, 0.0], [-5.5, 9.526, 0.0], [0.0, 0.0, 27.566]], "sites_fractional": [["Mo", 0.139, 0.6736, 0.0568], ["S", 0.8047, 0.3397, 0.9999], ["S", 0.8064, 0.3419, 0.1131], ["Mo", 0.3058, 0.007, 0.0571], ["S", 0.9729, 0.674, 0.9998], ["S", 0.9723, 0.6734, 0.1133], ["Mo", 0.1393, 0.1738, 0.0569], ["S", 0.8059, 0.8401, 0.0002], ["S", 0.8068, 0.8407, 0.1137], ["Mo", 0.3052, 0.5062, 0.0573], ["S", 0.9725, 0.1733, 0.0001], ["S", 0.9726, 0.174, 0.1135], ["Mo", 0.4715, 0.8402, 0.0571], ["S", 0.1388, 0.5063, 0.0005], ["S", 0.1382, 0.5064, 0.1136], ["Mo", 0.4729, 0.341, 0.0569], ["S", 0.1395, 0.0072, 0.0002], ["S", 0.139, 0.007, 0.1136], ["Mo", 0.6398, 0.674, 0.0573], ["S", 0.3061, 0.3405, 0.0002], ["S", 0.306, 0.34, 0.1137], ["Mo", 0.8064, 0.007, 0.0569], ["S", 0.4721, 0.6736, 0.0011], ["S", 0.4721, 0.6734, 0.1138], ["Mo", 0.6391, 0.1743, 0.0569], ["S", 0.3057, 0.8407, 0.0002], ["S", 0.305, 0.8401, 0.1137], ["Mo", 0.8058, 0.5074, 0.0564], ["S", 0.4723, 0.1739, 0.0003], ["S", 0.4725, 0.1742, 0.1136], ["Mo", 0.9728, 0.8403, 0.0568], ["S", 0.6391, 0.5083, 0.0003], ["S", 0.6399, 0.5072, 0.1136], ["Mo", 0.9718, 0.3399, 0.0567], ["S", 0.6389, 0.0068, 0.0004], ["S", 0.6389, 0.0064, 0.1131], ["O", 0.6218, 0.0226, 0.6377], ["Mg", 0.9912, 0.7404, 0.4971], ["Zr", 0.3416, 0.6733, 0.6608], ["O", 0.668, 0.3076, 0.5613], ["O", 0.6414, 0.2586, 0.6702], ["O", 0.5961, 0.3625, 0.9004], ["O", 0.5072, 0.5711, 0.7919], ["Zr", 0.8516, 0.7231, 0.6129], ["Mg", 0.7915, 0.4108, 0.312], ["Mg", 0.3175, 0.8222, 0.7695], ["O", 0.7851, 0.5734, 0.7416], ["Mg", 0.4938, 0.5407, 0.609], ["Mg", 0.3623, 0.3229, 0.687], ["O", 0.3776, 0.3167, 0.3801], ["O", 0.4046, 0.864, 0.4348], ["Zr", 0.4697, 0.9155, 0.3595], ["O", 0.294, 0.9843, 0.6595], ["O", 0.1167, 0.1479, 0.5709], ["O", 0.1631, 0.5286, 0.6851], ["Zr", 0.7697, 0.4108, 0.8577], ["Mg", 0.7183, 0.4644, 0.5134], ["O", 0.7774, 0.8465, 0.5892], ["O", 0.2408, 0.1689, 0.7285], ["O", 0.6888, 0.1158, 0.7316], ["Zr", 0.2571, 0.9297, 0.4284], ["Mg", 0.5069, 0.135, 0.5327], ["Zr", 0.4871, 0.242, 0.3273], ["Zr", 0.6128, 0.9063, 0.5791], ["O", 0.1141, 0.7404, 0.7465], ["Zr", 0.7189, 0.3544, 0.7392], ["O", 0.4188, 0.5319, 0.6832], ["O", 0.1973, 0.863, 0.4966], ["Zr", 0.4206, 0.6604, 0.8298], ["O", 0.5887, 0.3661, 0.4591], ["O", 0.8702, 0.5445, 0.6222], ["O", 0.4412, 0.5444, 0.438], ["O", 0.6809, 0.1706, 0.2126], ["Mg", 0.3213, 0.2637, 0.5667], ["O", 0.6616, 0.1641, 0.4879], ["Mg", 0.8209, 0.2494, 0.5442], ["O", 0.9868, 0.5225, 0.3231], ["Mg", 0.1153, 0.3303, 0.5655], ["Mg", 0.6633, 0.111, 0.2813], ["O", 0.1759, 0.0714, 0.4239], ["O", 0.9469, 0.9057, 0.4884], ["Mg", 0.5559, 0.4847, 0.8496], ["Mg", 0.1494, 0.8375, 0.6221], ["Mg", 0.2817, 0.7736, 0.5389], ["O", 0.3439, 0.1557, 0.5147], ["Mg", 0.3759, 0.504, 0.3577], ["O", 0.3594, 0.0161, 0.7575], ["O", 0.4476, 0.3356, 0.6215], ["O", 0.007, 0.3271, 0.51], ["O", 0.945, 0.3104, 0.6086], ["O", 0.9026, 0.0713, 0.668], ["Mg", 0.0945, 0.6735, 0.3659], ["Zr", 0.6586, 0.399, 0.6223], ["O", 0.8228, 0.2382, 0.3221], ["O", 0.9879, 0.1656, 0.3817], ["Mg", 0.1291, 0.008, 0.5265], ["O", 0.282, 0.1718, 0.2979], ["O", 0.3852, 0.2944, 0.8367], ["O", 0.5272, 0.6221, 0.886], ["Mg", 0.4164, 0.5913, 0.5114], ["O", 0.039, 0.9604, 0.3413], ["O", 0.4288, 0.7117, 0.3592], ["Zr", 0.9443, 0.7093, 0.7888], ["O", 0.2568, 0.8563, 0.359], ["O", 0.0784, 0.7488, 0.8482], ["O", 0.2088, 0.6997, 0.6082], ["Mg", 0.7944, 0.0511, 0.3598], ["O", 0.5826, 0.7909, 0.5066], ["O", 0.7708, 0.5834, 0.8417], ["Zr", 0.9333, 0.8802, 0.4162], ["O", 0.4727, 0.7061, 0.6034], ["O", 0.6226, 0.3206, 0.2739], ["Zr", 0.6036, 0.5921, 0.7243], ["O", 0.6887, 0.588, 0.5555], ["O", 0.4704, 0.9432, 0.5425], ["Zr", 0.1812, 0.9703, 0.7199], ["O", 0.53, 0.3659, 0.7291], ["O", 0.3272, 0.442, 0.5591], ["O", 0.6392, 0.9387, 0.311], ["Zr", 0.0942, 0.5862, 0.8569], ["O", 0.8982, 0.3832, 0.7057], ["Mg", 0.3802, 0.2334, 0.4473], ["O", 0.4245, 0.8294, 0.7088], ["O", 0.4928, 0.8459, 0.806], ["O", 0.6656, 0.3796, 0.3692], ["Zr", 0.807, 0.1816, 0.6687], ["O", 0.6935, 0.8017, 0.7275], ["Mg", 0.9276, 0.0478, 0.5965], ["O", 0.1495, 0.5462, 0.4022], ["Mg", 0.5813, 0.9541, 0.4745], ["O", 0.5786, 0.5726, 0.344], ["O", 0.4844, 0.0647, 0.3107], ["O", 0.6665, 0.5863, 0.652], ["Mg", 0.0149, 0.4982, 0.6385], ["O", 0.6497, 0.0477, 0.4019], ["O", 0.9895, 0.8959, 0.7632], ["O", 0.9356, 0.49, 0.8019], ["O", 0.2269, 0.5996, 0.7988], ["Mg", 0.6235, 0.7643, 0.336], ["O", 0.0385, 0.7686, 0.4163], ["Zr", 0.0121, 0.3694, 0.3567], ["Mg", 0.8873, 0.9193, 0.7078], ["O", 0.9386, 0.4506, 0.8983], ["Mg", 0.7471, 0.7716, 0.5147], ["O", 0.8894, 0.3527, 0.4185], ["O", 0.6378, 0.2848, 0.8052], ["O", 0.2842, 0.6354, 0.8922], ["O", 0.2519, 0.6172, 0.4949], ["O", 0.7892, 0.064, 0.5538], ["Zr", 0.0454, 0.4841, 0.471], ["Mg", 0.485, 0.0355, 0.6854], ["O", 0.4464, 0.1193, 0.4039], ["Mg", 0.0699, 0.5281, 0.7442], ["O", 0.919, 0.541, 0.5007], ["Zr", 0.1669, 0.1789, 0.3605], ["O", 0.9952, 0.8518, 0.6649], ["O", 0.0235, 0.8165, 0.5675], ["Mg", 0.3457, 0.664, 0.4278], ["O", 0.769, 0.6732, 0.4482], ["Mg", 0.6092, 0.9154, 0.7466], ["Mg", 0.4135, 0.2107, 0.7781], ["Zr", 0.6068, 0.5244, 0.4118], ["O", 0.7729, 0.8689, 0.3822], ["Zr", 0.6743, 0.2387, 0.4225], ["O", 0.1892, 0.3694, 0.3341], ["H", 0.6467, 0.2374, 0.2169], ["H", 0.2444, 0.1009, 0.2731], ["H", 0.1023, 0.9253, 0.3342], ["H", 0.6483, 0.1193, 0.1824], ["H", 0.3024, 0.6183, 0.9249], ["H", 0.2927, 0.2828, 0.836], ["H", 0.5251, 0.633, 0.9206], ["H", 0.5063, 0.2782, 0.8954]]}, "definitions": "The barrier for holes is the channel's valence edge less the insulator's, and that for electrons is the insulator's conduction edge less the channel's. By our own rule, the glass's valence edge passes over one filled level for every 20 anions, which in oxides usually puts it 0.2 to 0.7 eV under the highest, and with nitrogen can put it further. Its conduction edge passes over up to as many empty levels that are spread over fewer than ten atoms.", "run_times": ["r²SCAN and HSE06 on the channel in our DFT code, 2 runs (3 to 12 atoms): 8 to 30 s each on 16 vCPUs (AMD EPYC, Intel Xeon).", "melt, quench and vibrations of the glass with PET-MAD, 6 runs (113 atoms): 1,947 to 2,046 s each on 4 vCPUs (AMD EPYC).", "r²SCAN relaxation of the glass in our DFT code, 6 runs (113 atoms): 136 to 338 s each on 16 vCPUs (AMD EPYC, Intel Xeon).", "levels of the glass in our DFT code, once with HSE06 and twice with dielectric-dependent PBE0, 6 runs (113 atoms): 216 to 600 s each on 16 vCPUs (AMD EPYC, Intel Xeon).", "melt and quench of the film with PET-MAD, 16 runs (137 atoms): 1,889 to 3,010 s each on 4 vCPUs (AMD EPYC).", "relaxation of the sheet on the film with PET-MAD and D3, 16 runs (173 atoms): 485 to 681 s each on 4 vCPUs (AMD EPYC).", "r²SCAN+rVV10 relaxation of the stack in our DFT code, 16 runs (173 atoms): 61 to 144 s each on 16 vCPUs (AMD EPYC, Intel Xeon)."]}